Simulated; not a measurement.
{"formula": "BaCuAsSe3", "space_group": "P2_1/m", "property": "Bader charges", "method": {"name": "r²SCAN+rVV10, with Bader's analysis of the density", "program": "our DFT code", "known_error": "In our tests on over 100 crystals, our DFT code's and VASP's mean charges of an element differed by 0.01 e in the median, and by about 0.3 e at most, in perchlorates, where our DFT code's match a calculation with all the electrons."}, "notes": ["Sites are numbered by element in the order of the structure's list, and are given only where an element's atoms differ by 0.05 e or more.", "A Bader charge is not an oxidation state: in a salt it's usually smaller, and in an alloy it also counts how the atoms share the space.", "Our own script averages the atoms' charges, and gives any maximum of the density on a bond between two like atoms of a non-metal or metalloid to those atoms.", "The remaining notes are on the crystal's structure and ground state.", "r²SCAN+rVV10 puts Cu's and Ag's filled d levels too high, so such a compound's gap is typically 0.6 to 1.1 eV too narrow, and can close."], "structure": {"cell": {"a": 8.471, "b": 4.046, "c": 9.064, "beta": 106.54}, "sites": [["Ba", "2e", 0.1981, 0.25, 0.2572], ["Cu", "2e", 0.0724, 0.25, 0.5842], ["As", "2e", 0.6681, 0.25, 0.1429], ["Se", "2e", 0.1211, 0.25, 0.8702], ["Se", "2e", 0.5424, 0.25, 0.8423], ["Se", "2e", 0.7723, 0.25, 0.4605]], "relaxed_in": "r²SCAN+rVV10", "starting_structure": "a calculated one from the Alexandria database"}, "values": {"mean_charges_e": {"Ba": 1.41, "Cu": 0.31, "As": 0.72, "Se": -0.81}, "charges_of_unlike_sites_e": {"Se1": -0.85, "Se2": -0.7, "Se3": -0.88}, "mean_basin_volumes_Å3": {"Ba": 27.0, "Cu": 13.5, "As": 17.2, "Se": 30.4}}, "ground_state": {"method": "r²SCAN+rVV10", "program": "our DFT code", "energy_above_hull_meV_per_atom": 99, "magnetic_order": "none"}, "run_times": {"this_property": ["Our DFT code, r²SCAN+rVV10 single point with Bader charges (12 atoms, 144 k-points): 16 s on 16 vCPUs (AMD EPYC)."]}}